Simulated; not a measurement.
{"formula": "RhPt2", "space_group": "Cmcm", "property": "plasma frequency and Fermi velocity", "method": {"name": "r²SCAN", "program": "The DFT code and BoltzTraP2 26.3.1", "known_error": "In our tests on 28 metals, its plasma frequencies missed the measured ones by 13% in the median and were mostly too high, most of all in the magnets Fe and FeSn, at 1.7 and 2.6 times the measured."}, "notes": ["BoltzTraP2 interpolated the bands from 14784 irreducible k-points. The sums over the Fermi surface are at 300 K, without spin–orbit coupling. The plasma frequency is Drude's, unscreened. All electrons are taken to have one mean free path λ, which isn't calculated. Correlations that make electrons heavier are left out.", "These are the figures of the magnetic order that is given, and can change much with that order.", "The remaining notes are on the crystal's structure and ground state.", "The magnetic orders were compared without spin–orbit coupling, which is strong on Rh, and can change which is lowest.", "r²SCAN can give a metal moments that are too large, or that the real one lacks, and can choose the wrong order."], "caution": "The crystal's structure or ground state is in some doubt; see the notes after the results.", "structure": {"cell": {"a": 3.905, "b": 11.764, "c": 3.887}, "sites": [["Rh", "4c", 0, 0.0822, 0.25], ["Pt", "4c", 0, 0.4195, 0.25], ["Pt", "4c", 0, 0.7481, 0.25]], "relaxed_in": "r²SCAN", "starting_structure": "a calculated one from the Alexandria database"}, "values": {"plasma_frequency_eV": 7.37, "rms_fermi_velocity_1e5_m_per_s": 4.9, "resistivity_times_mean_free_path_1e-16_ohm_m2": 5.23, "lowest_plasma_frequency_eV": 6.9, "highest_plasma_frequency_eV": 7.81, "resistivity_times_mean_free_path_along_best_axis_1e-16_ohm_m2": 4.74, "resistivity_times_mean_free_path_along_worst_axis_1e-16_ohm_m2": 5.82, "spin_polarisation_of_current_percent": 0}, "ground_state": {"method": "r²SCAN", "program": "dft", "energy_above_hull_meV_per_atom": 6, "magnetic_order": "ferromagnetic"}, "notes_on_the_results": {"notes": ["The plasma frequency is 7.81 eV along c, 7.37 along a and 6.90 along b, with a root mean square of 7.37.", "The resistivity times λ is 4.74 × 10⁻¹⁶ Ω m² along c, 5.25 along a and 5.82 along b, with a harmonic mean of 5.23.", "The mean plasma frequency is 5.20 eV for the majority spin and 5.22 eV for the minority spin, which add in squares. In these sums the two spins have 0.72 and 0.57 states per eV and atom, with root-mean-square velocities of 4.64 and 5.20 × 10⁵ m/s. With one relaxation time, the current's spin polarisation is 0%.", "The remaining notes are on the crystal's structure and ground state.", "The crystal lies 6 meV per atom above another structure of this formula, one from Alexandria in space group Immm."]}, "run_times": {"this_property": ["r²SCAN single point with band energies, 50 runs (6 atoms, 972 k-points, spin-polarised): from 8 s (bands at 149 k-points) to 67 s (bands at 616 k-points) on 16 vCPUs, summing to 21 min.", "BoltzTraP2, band interpolation and Boltzmann transport, 4 runs (6 atoms): from 27 s (19 bands, 149 irreducible k-points) to 62 s (20 bands, 2,508 irreducible k-points) on 4 vCPUs (Intel Xeon), summing to 2.7 min.", "BoltzTraP2, band interpolation and Boltzmann transport, 2 runs (6 atoms, 20 bands): 3.0 min (7,089 irreducible k-points) and 17 min (14,784 irreducible k-points) on 32 vCPUs.", "Together these used 16 vCPU-hours."]}}